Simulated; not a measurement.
{"formula": "MgCd2Cl6", "space_group": "C2/m", "property": "one free layer's structure and bands, and the energy to peel it off the crystal", "method": {"name": "r²SCAN+rVV10, with HSE06 for the gap that is marked so", "program": "dft", "known_error": "In our tests its exfoliation energies lay within the wide scatter of measurements for three crystals and 35% under the one measurement for a fourth, the gaps of 11 monolayers were on average a fifth narrower than tunnelling spectra give on a substrate (which itself narrows them), and the ionisation energies of three dichalcogenides were within 0.15 eV of the usual values on a substrate, so that with the narrow gaps their affinities came out 0.4 to 0.6 eV too large, while wide-gap BN's ionisation energy was 1.5 eV too small. Those tests were all without HSE06."}, "notes": ["Here k is in the reciprocal vectors of the layer's cell.", "The layer's values leave out spin–orbit coupling.", "The shortest contact between the crystal's layers is Cl–Cl.", "The layer was relaxed with about 14 Å of vacuum between its images, keeping its symmetry, and wasn't tested for distortions or unstable vibrations. Its cell is converged to about 0.3% by its stress, with any steps made between relaxations in fixed cells.", "The space group and the ground state are the bulk crystal's, as are the sizes of the errors in the later notes, though their warnings about the method hold for the layer too.", "The remaining notes are on the crystal's structure and ground state.", "The gap of a halide in r²SCAN+rVV10 is typically 25 to 35% too narrow, by our tests."], "caution": "Some of these results are doubtful; see the notes after them.", "values": {"exfoliation_energy_meV_per_Å2": 11.6, "exfoliation_energy_meV_per_atom": 48, "layer_band_gap_eV": 4.89, "layer_gap_is_direct": null, "layer_least_direct_gap_eV": 4.93, "layer_least_direct_gap_at": "Γ", "layer_band_gap_hse06_eV": 5.64, "layer_ionisation_energy_eV": 8.32, "layer_electron_affinity_eV": 3.42, "layer_magnetic_order": "none", "layer_thickness_between_outermost_nuclei_Å": 2.93, "layer_strain_when_freed_percent": -0.2, "layer_spacing_in_the_crystal_Å": 5.84, "shortest_contact_between_layers_Å": 3.64}, "structure": {"free_layer": {"layer_group_in_its_standard_setting": "c2/m11", "cell": {"a": 3.749, "b": 9.972, "gamma": 100.83}, "columns": ["element", "x", "y", "height_Å"], "atoms": [["Mg", 0.0, 0.0, 0.0], ["Cd", 0.6653, 0.3305, -0.014], ["Cd", 0.3347, 0.6695, 0.014], ["Cl", 0.2229, 0.4459, -1.467], ["Cl", 0.8942, 0.7883, -1.411], ["Cl", 0.5505, 0.101, -1.388], ["Cl", 0.4495, 0.899, 1.388], ["Cl", 0.1058, 0.2117, 1.411], ["Cl", 0.7771, 0.5542, 1.467]], "relaxed_in": "r²SCAN+rVV10"}, "bulk_crystal": {"cell": {"a": 15.939, "b": 3.756, "c": 7.306, "beta": 100.19}, "sites": [["Mg", "2a", 0, 0, 0], ["Cd", "4i", 0.3349, 0, 0.6691], ["Cl", "4i", 0.1598, 0, 0.0777], ["Cl", "4i", 0.1669, 0, 0.5822], ["Cl", "4i", 0.502, 0, 0.7679]], "relaxed_in": "r²SCAN+rVV10", "starting_structure": "a calculated one from the Alexandria database"}}, "ground_state": {"method": "r²SCAN+rVV10", "program": "dft", "energy_above_hull_meV_per_atom": 7, "magnetic_order": "none"}, "notes_on_the_results": {"notes": ["The layer's gap comes out indirect, with its valence top at k = (0, 0.5) and its conduction bottom at Γ, but by under 0.1 eV, too little for the method to settle.", "In HSE06, by the DFT code, at the same positions and without spin–orbit coupling, the layer's gap is 5.64 eV, direct or nearly so. The crystal's gap in HSE06 is 5.21 eV."]}, "run_times": {"this_property": ["r²SCAN+rVV10 single point, 9 runs (9 atoms): from 11 s (90 k-points) to 24 s (18 k-points, cell with vacuum) on 4 vCPUs (AMD EPYC), summing to 2.9 min.", "r²SCAN+rVV10 relaxation in a fixed cell, 4 runs (9 atoms, 18 k-points, cell with vacuum, 4 steps): 34 to 36 s each on 16 vCPUs (AMD EPYC), summing to 2.3 min.", "r²SCAN+rVV10 single point with band energies (9 atoms, 18 k-points, bands at 35 k-points, cell with vacuum): 27 s on 16 vCPUs (Intel Xeon).", "r²SCAN+rVV10 single point with band energies (9 atoms, 18 k-points, bands at 18 k-points, cell with vacuum): 26 s on 4 vCPUs (AMD EPYC).", "HSE06 single point with band energies, 2 runs (9 atoms): 51 s (30 k-points, bands at 4 k-points) and 2.1 min (10 k-points, bands at 3 k-points, cell with vacuum) on 16 vCPUs (AMD EPYC).", "Together these used 1.8 vCPU-hours."]}}